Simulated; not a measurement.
{"title": "As₄(g) → As₄*, on H-covered GaP(001)-2×2", "sort": "adsorption of a growth species", "process": "epitaxy on GaP from the vapour, or its doping, pretreatment or contamination", "equation": "As₄(g) → As₄*", "surface": "H-covered GaP(001)-2×2: rows of P dimers. One atom of each dimer bears H. In the equation, * marks a group on the surface.", "molecules": ["tetraarsenic"], "series": [{"series": "adsorption of a growth species, as the reaction changes (crystal: GaP; face: (001)-2×2; cover: H)", "what_changes": "the reaction", "here": "As₄(g) → As₄*"}, {"series": "adsorption of a growth species, as the crystal changes (reaction: As₄(g) → As₄*; face: (001)-2×2; cover: H)", "what_changes": "the crystal", "here": "GaP"}], "method": {"slab": "The slab has 7 atomic layers, and was built at the bulk's r²SCAN+rVV10 lattice constants. Its lowest two layers are held, as is the underside's ending of H on three dangling bonds in four. The top's reconstruction and cover were chosen, and weren't tested against others. For this record DFT relaxed all but the 28 held atoms of the slab's 72 (Ga₂₄P₃₂H₁₆), in a periodic cell of 10.87 by 10.87 Å at 90° (1.18 nm²) that is 25 Å high. Any DFT that went into making the slab beforehand, as for its lattice constants, was done in our DFT code, another plane-wave PAW code.", "dft": "Plane-wave PAW DFT in VASP 6.6.1, with a cutoff of 500 eV, a 2×2 mesh of k-points shifted from Γ by 0.5 and 0.5 of a step, Gaussian smearing of 0.02 eV and a dipole correction. Each gas is one molecule in a box, at the same cutoff. The PAW datasets are VASP's As_d, Ga_d, H_GW and P_h, whose projectors are applied in real space on slabs. Structures were converged on r²SCAN+rVV10's own forces, to 0.03 eV/Å unless a doubt says otherwise, by our optimiser, in which a learned potential only chooses the next point. Each energy is then a single point from a fresh start, with its total moment held at a whole number. Where a closed shell on a slab had orbitals that polarise easily, or a narrow gap, a start with opposed moments was tried too, and a triplet if that won, if the gap was narrow or, in r²SCAN+rVV10, if one atom had filled and empty levels close together. A molecule with a small gap was tried at other total moments. Other methods began from r²SCAN+rVV10's moments, and on a slab kept an open shell's total. The lowest state is given, and that search can miss a lower one. The values in HSE06-D3(BJ), rev-vdW-DF2 and RPBE are such single points on r²SCAN+rVV10's structures, and not those methods' own minima or saddles. RPBE has no dispersion term, so can put a state that dispersion binds, as it does a large adsorbed molecule, far too high. Short launches in RPBE start each run, seed its spins, and print the charges of r²SCAN+rVV10's orbitals, which they then hold still. Their energies and forces, of which VASP can warn, aren't used.", "search": "Where a state's sites or forms were searched, that was done with the potential PET-MAD (PET-MAD-S 1.6, learned from r²SCAN without spin), with D3(BJ) added. DFT relaxed the lowest few, and its lowest is given, passing over any that were seen to have split or swapped atoms. A lower form may exist."}, "known_errors": ["This sort of step hasn't been checked against measurements. Where 17 of our saddles' energies from the gas were set against experiments, mostly for small molecules on silicon and metals, r²SCAN+rVV10 was off by 0.38 eV on average (70% of their mean size), and too low in 16. On the same structures the error was 0.30 eV (55%) in rev-vdW-DF2, 0.28 eV (51%) in RPBE. These checks, and any counts of repeated searches, are from calculations in our DFT code, another code. On our DFT code's structures for 81 cases, VASP's barriers and energies differed from that code's by a mean 0.016 eV in r²SCAN+rVV10 (1.4% of their mean size), by 0.009 eV or less in HSE06-D3(BJ) and RPBE (under 1%), and by 0.031 eV in rev-vdW-DF2 (3%). In the 38 quickest of 64 cases that were repeated whole, r²SCAN+rVV10's values differed by a median 0.013 eV (1%). But three of those searches ended with another path or site, and had values up to fourfold, or 1.5 eV, apart.", "In our DFT code, a finer k-mesh moved barriers and reaction energies by under 0.01 eV on average (under 1%), and by 0.17 eV at most.", "Energies are electronic ones, extrapolated to no smearing, with no zero-point, thermal or entropy terms and no spin–orbit coupling. They hold for this slab and coverage, and the slab's size wasn't varied for this case."], "values": [{"quantity": "adsorption energy", "definition": "The energy with the molecule in the lowest place that was found, less that of the surface and the molecule apart, so it's negative where it binds. No path from the gas was calculated. Forms in which it takes a covering atom from the surface, which can lie lower, were passed over.", "eV": {"r²SCAN+rVV10": -0.55, "HSE06-D3(BJ)": -0.9, "rev-vdW-DF2": -0.52, "RPBE": 0.3}, "agreement": "The slab's 3 methods with dispersion agree on the sign, and span 0.38 eV, or 69% of r²SCAN+rVV10's value. RPBE, without dispersion, has the opposite sign to r²SCAN+rVV10."}], "notes": ["HSE06-D3(BJ)'s exact exchange is on VASP's coarser grid (PRECFOCK = Fast). "], "states": {"about": "All of these are r²SCAN+rVV10's, unless a key names another method. An atom's number is its place in the cell, and a bonded neighbour is any atom within about 1.3 times the sum of the covalent radii, which at a saddle can be a mere contact. A slab's gap and edges are those of the whole thin slab at its k-points, surface states and underside included, so they aren't the material's own. Those points omit Γ, so they can overstate even the slab's gap, and serve only to compare states. Where a molecule has no bound empty level, its LUMO is a state of its box. The dipole is the whole cell's, and is positive where its positive end is on top. Bader's charges are left out where their basins were doubtful, and on a slab with covalent bonds between like atoms, where their signs can mislead. Hirshfeld's are on another scale, and are usually several times smaller. ", "each": [{"state": "the surface", "formula": "Ga₂₄P₃₂H₁₆", "forms_relaxed_by_dft": 1, "gap_eV": {"r²SCAN+rVV10": 1.89, "HSE06-D3(BJ)": 2.46}, "band_edges_from_the_vacuum_eV": {"r²SCAN+rVV10": {"highest_filled": -5.05, "lowest_empty": -3.16}, "HSE06-D3(BJ)": {"highest_filled": -5.35, "lowest_empty": -2.9}}, "dipole_e_Å": -0.24}, {"state": "As₄ in the gas", "formula": "As₄", "bonded_neighbours_Å": {"As1": "As3 2.42, As2 2.43, As4 2.43", "As2": "As4 2.42, As1 2.43, As3 2.43"}, "hirshfeld_charges_e": {"As1": 0.0, "As2": 0.0}, "homo_lumo_gap_eV": {"r²SCAN+rVV10": 4.6, "HSE06-D3(BJ)": 5.15}}, {"state": "As₄ on the surface", "formula": "Ga₂₄As₄P₃₂H₁₆", "forms_relaxed_by_dft": 2, "bonded_neighbours_Å": {"As73": "As76 2.42, As75 2.42, As74 2.43", "As74": "As75 2.41, As73 2.43, As76 2.44"}, "hirshfeld_charges_e": {"As73": 0.02, "As74": 0.02}, "gap_eV": {"r²SCAN+rVV10": 1.87, "HSE06-D3(BJ)": 2.44}, "band_edges_from_the_vacuum_eV": {"r²SCAN+rVV10": {"highest_filled": -4.93, "lowest_empty": -3.06}, "HSE06-D3(BJ)": {"highest_filled": -5.24, "lowest_empty": -2.8}}, "dipole_e_Å": -0.17, "positions_Å": "As73 6.83 1.51 16.87; As74 8.68 3.00 17.40; As75 8.22 1.10 18.81; As76 6.67 2.98 18.79"}]}, "run_times": ["relaxations with the learned potential PET-MAD and D3(BJ) (76 atoms): 247 s on 8 vCPUs (AMD EPYC).", "r²SCAN+rVV10 relaxation in VASP, with the learned potential PET-MAD choosing the steps, 3 runs (72 to 76 atoms): 876 to 1,490 s each on 32 vCPUs (AMD EPYC).", "r²SCAN+rVV10 single point in VASP, after a rough start in RPBE, 3 runs (72 to 76 atoms): 378 to 1,116 s each on 32 vCPUs (AMD EPYC).", "rev-vdW-DF2 single point in VASP, after a rough start in RPBE (72 atoms): 294 s on 16 vCPUs (AMD EPYC).", "RPBE single point in VASP, after a rough start in RPBE (72 atoms): 258 s on 16 vCPUs (AMD EPYC).", "HSE06-D3(BJ) single point in VASP, after a rough start in RPBE, 2 runs (72 to 76 atoms): 2,127 to 6,030 s each on 32 vCPUs (AMD EPYC, Intel Xeon).", "r²SCAN+rVV10 relaxation of a molecule in VASP, with the learned potential PET-MAD choosing the steps (4 atoms): 1,294 s on 8 vCPUs (Intel Xeon).", "r²SCAN+rVV10 single point of a molecule in VASP, after a rough start in RPBE (4 atoms): 124 s on 8 vCPUs (AMD EPYC).", "rev-vdW-DF2 single point of a molecule in VASP, after a rough start in RPBE (4 atoms): 41 s on 8 vCPUs (AMD EPYC).", "RPBE single point of a molecule in VASP, after a rough start in RPBE (4 atoms): 36 s on 8 vCPUs (Intel Xeon).", "HSE06-D3(BJ) single point of a molecule in VASP, after a rough start in RPBE (4 atoms): 40 s on 8 vCPUs (Intel Xeon).", "rev-vdW-DF2 single point in VASP, after a rough start in RPBE (76 atoms): 555 s on 32 vCPUs (Intel Xeon).", "RPBE single point in VASP, after a rough start in RPBE (76 atoms): 633 s on 32 vCPUs (AMD EPYC)."]}